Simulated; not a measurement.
{"formula": "SrAgSb", "space_group": "P6_3/mmc", "property": "band gap under pressure", "method": {"name": "r²SCAN+rVV10, from cells of slightly less and more volume with the shape and atoms relaxed, at 0 K", "program": "dft", "known_error": "In our tests of r²SCAN on nine mostly stiff crystals without moments, the gap's dE/d ln V was on average 1.0 eV from the measured one and its dE/dP 7 meV per GPa, though a soft crystal's error per GPa can be many times that."}, "notes": ["The remaining notes are on the crystal's structure and ground state.", "With spin–orbit coupling a gap in r²SCAN+rVV10 is usually too narrow, so it needn't be nearer the real one than the gap without."], "caution": "Some of these results are doubtful; see the notes after them.", "structure": {"cell": {"a": 4.762, "c": 8.557}, "sites": [["Sr", "2a", 0, 0, 0], ["Ag", "2c", "1/3", "2/3", 0.25], ["Sb", "2d", "1/3", "2/3", 0.75]], "relaxed_in": "r²SCAN+rVV10", "starting_structure": "a calculated one from the Open Quantum Materials Database"}, "values": {"gap_slope_with_pressure_meV_per_GPa": -35.0, "gap_slope_with_log_volume_eV": 1.59, "least_direct_gap_slope_with_log_volume_eV": null, "hydrostatic_bulk_modulus_GPa": 45.4}, "ground_state": {"method": "r²SCAN+rVV10", "program": "dft", "energy_above_hull_meV_per_atom": 0, "band_gap_eV": 0.2, "band_gap_with_spin_orbit_eV": 0.0, "magnetic_order": "none"}, "notes_on_the_results": {"notes": ["With 1% less and more volume (steps of 0.01 in ln V), and the shape and atoms relaxed, the pressure changes by +0.46 and −0.45 GPa, which is a bulk modulus of 45.4 GPa. Each 1% of volume changes a by 0.19% and c by 0.62%.", "The r²SCAN+rVV10 gap changes by −16 meV when squeezed and by +16 meV when stretched, so dE/d ln V is 1.59 eV and dE/dP is −35.0 meV per GPa.", "The least direct gap changes by +3 meV when squeezed and by −14 meV when stretched. Those make no single slope. The squeezed side alone gives a dE/d ln V of −0.32 eV and the stretched side −1.41, and neither counts as a result.", "Spin–orbit coupling closes the gap in r²SCAN+rVV10, so these values, which leave it out, may be far off.", "The remaining notes are on the crystal's structure and ground state.", "The crystal's relaxation began in space group Pnma with 12 atoms in the primitive cell, and ended within 0.03 Å of the higher symmetry of space group P6_3/mmc.", "Learned potentials relaxed some other structures of this formula and put them higher, and DFT didn't calculate them, so one may still be lower.", "In r²SCAN+rVV10, a gap as narrow as this crystal's is often half the real one, or less."]}, "run_times": {"this_property": ["r²SCAN+rVV10 relaxation in a fixed cell, 5 runs (6 atoms, 320 k-points, 1 step): 13 to 17 s each on 4 vCPUs (Intel Xeon), summing to 79 s.", "r²SCAN+rVV10 single point with band energies, 2 runs (6 atoms, 196 k-points, bands at 88 k-points): 14 to 18 s each on 4 vCPUs (Intel Xeon).", "Together these used 7.4 vCPU-minutes."]}}